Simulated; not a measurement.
{"formula": "K2AgPbCl5", "space_group": "Cmc2_1", "property": "Bader charges", "method": {"name": "r²SCAN+rVV10, with Bader's analysis of the density", "program": "our DFT code", "known_error": "In our tests on over 100 crystals, our DFT code's and VASP's mean charges of an element differed by 0.01 e in the median, and by about 0.3 e at most, in perchlorates, where our DFT code's match a calculation with all the electrons."}, "notes": ["Sites are numbered by element in the order of the structure's list, and are given only where an element's atoms differ by 0.05 e or more.", "A Bader charge is not an oxidation state: in a salt it's usually smaller, and in an alloy it also counts how the atoms share the space.", "Our own script averages the atoms' charges, and gives any maximum of the density on a bond between two like atoms of a non-metal or metalloid to those atoms.", "The values leave out spin–orbit coupling.", "The remaining notes are on the crystal's structure and ground state.", "r²SCAN+rVV10 puts Cu's and Ag's filled d levels too high, so such a compound's gap is typically 1 to 2 eV too narrow, and can close.", "With spin–orbit coupling a gap in r²SCAN+rVV10 is usually too narrow, so it needn't be nearer the real one than the gap without."], "values": {"mean_charges_e": {"K": 0.86, "Ag": 0.55, "Pb": 1.31, "Cl": -0.72}, "charges_of_unlike_sites_e": {"Cl1": -0.64, "Cl2": -0.73, "Cl3": -0.73, "Cl4": -0.75, "Cl5": -0.73}, "mean_basin_volumes_Å3": {"K": 20.9, "Ag": 22.6, "Pb": 24.0, "Cl": 31.7}}, "structure": {"cell": {"a": 4.261, "b": 17.972, "c": 12.891}, "sites": [["K", "4a", 0, 0.1097, 0], ["K", "4a", 0, 0.1237, 0.3829], ["Ag", "4a", 0, 0.4812, 0.2233], ["Pb", "4a", 0, 0.2062, 0.6819], ["Cl", "4a", 0, 0.0499, 0.6257], ["Cl", "4a", 0, 0.287, 0.0297], ["Cl", "4a", 0, 0.3027, 0.3352], ["Cl", "4a", 0, 0.3637, 0.6871], ["Cl", "4a", 0, 0.4998, 0.914]], "relaxed_in": "r²SCAN+rVV10", "starting_structure": "a calculated one from the Alexandria database"}, "ground_state": {"method": "r²SCAN+rVV10", "program": "our DFT code", "energy_above_hull_meV_per_atom": 20, "magnetic_order": "none"}, "run_times": {"this_property": ["Our DFT code, r²SCAN+rVV10 single point with Bader charges (18 atoms, 96 k-points): 29 s on 16 vCPUs (Intel Xeon)."]}}